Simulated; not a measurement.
{"formula": "LaFe2Al2B", "space_group": "P4/mmm", "property": "plasma frequency and Fermi velocity", "method": {"name": "r²SCAN", "program": "The DFT code and BoltzTraP2 26.3.1", "known_error": "In our tests on 28 metals, its plasma frequencies missed the measured ones by 13% in the median and were mostly too high, most of all in the magnets Fe and FeSn, at 1.7 and 2.6 times the measured."}, "notes": ["BoltzTraP2 interpolated the bands from 1241 irreducible k-points. The sums over the Fermi surface are at 300 K, without spin–orbit coupling. The plasma frequency is Drude's, unscreened. All electrons are taken to have one mean free path λ, which isn't calculated. Correlations that make electrons heavier are left out.", "These are the figures of the magnetic order that is given, and can change much with that order.", "The remaining notes are on the crystal's structure and ground state.", "r²SCAN puts the magnetic metals Cr, Fe and Co too low in energy beside many of their compounds, so one that has been made can seem unstable, most of all where that element is among its competing phases.", "r²SCAN can give a metal moments that are too large, or that the real one lacks, and can choose the wrong order."], "caution": "The crystal's structure or ground state is in some doubt; see the notes after the results.", "structure": {"cell": {"a": 4.063, "c": 5.776}, "sites": [["La", "1a", 0, 0, 0], ["Fe", "2e", 0, 0.5, 0.5], ["Al", "2h", 0.5, 0.5, 0.2507], ["B", "1b", 0, 0, 0.5]], "relaxed_in": "r²SCAN", "starting_structure": "a calculated one, made by putting other elements into a structure from the Materials Project or the Crystallography Open Database and relaxing it with the learned potential PET-OMat"}, "values": {"plasma_frequency_eV": 2.08, "rms_fermi_velocity_1e5_m_per_s": 2.74, "resistivity_times_mean_free_path_1e-16_ohm_m2": 33.3, "lowest_plasma_frequency_eV": 1.71, "highest_plasma_frequency_eV": 2.24, "resistivity_times_mean_free_path_along_best_axis_1e-16_ohm_m2": 28.4, "resistivity_times_mean_free_path_along_worst_axis_1e-16_ohm_m2": 50.2}, "ground_state": {"method": "r²SCAN", "program": "dft", "energy_above_hull_meV_per_atom": 111, "magnetic_order": "antiferromagnetic"}, "notes_on_the_results": {"notes": ["The plasma frequency is 2.24 eV in the ab plane and 1.71 along c, with a root mean square of 2.08. On their own k-mesh, these sums have 0.35 states per eV and atom at the Fermi level.", "The resistivity times λ is 28.4 × 10⁻¹⁶ Ω m² in the ab plane and 50.2 along c, with a harmonic mean of 33.3.", "The remaining notes are on the crystal's structure and ground state.", "In its magnetic order, a distortion strains the crystal by up to 1.0%, which is averaged out in the structure that is given."]}, "run_times": {"this_property": ["r²SCAN single point with band energies, 8 runs (12 atoms, 432 k-points, spin-polarised): from 16 s (bands at 80 k-points) to 40 s (bands at 468 k-points) on 16 vCPUs, summing to 4.3 min.", "BoltzTraP2, band interpolation and Boltzmann transport, 4 runs (12 atoms): from 5 s (10 bands, 80 irreducible k-points) to 12 s (12 bands, 1,241 irreducible k-points) on 4 vCPUs (AMD EPYC), summing to 30 s.", "Together these used 70 vCPU-minutes."]}}